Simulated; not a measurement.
{"formula": "SiO2", "space_group": "C222_1", "property": "electronic permittivity and Born charges", "method": {"name": "HSE06 perturbation theory, with the ions held, on the structure from r²SCAN", "program": "dft", "known_error": "In our tests of HSE06 on 19 crystals without moments, the electronic permittivity was typically 2% from the measured one, and at worst 35% too low."}, "notes": ["The indices and the reflectance, at normal incidence, hold well below the gap and above the vibrations, and the polarisability is by Clausius and Mossotti's relation. A single permittivity is a mean over directions, and the single index and the reflectance follow from the mean electronic permittivity. The principal indices are listed lowest first, and the birefringence is their spread.", "Tensors have x along a and y in the plane of a and b, and a Born tensor is that of the atom at its site's listed position, with a row for each direction of the field. An element's sites are numbered in the structure's order.", "The structure's stability wasn't tested in HSE06.", "The remaining notes are on the crystal's structure and ground state.", "The gap in r²SCAN is typically 20 to 30% too narrow, by our tests."], "caution": "The crystal's structure or ground state is in some doubt; see the notes after the results.", "values": {"electronic_permittivity": 2.12, "refractive_index": 1.46, "principal_refractive_indices": [1.456, 1.456, 1.458], "birefringence": 0.002, "reflectance_below_the_gap": 0.035, "electronic_polarisability_Å3_per_formula_unit": 2.9, "electronic_permittivity_tensor": [[2.12, 0, 0], [0, 2.12, 0], [0, 0, 2.12]], "born_charges_e": [{"site": "Si", "mean": 3.37, "tensor": [[3.36, 0.24, 0.14], [-0.2, 3.36, -0.01], [-0.34, -0.05, 3.41]]}, {"site": "O1", "mean": -1.67, "tensor": [[-1.11, 0, 0], [0, -2.68, -0.55], [0, -0.55, -1.21]]}, {"site": "O2", "mean": -1.73, "tensor": [[-1.15, 0, 0.36], [0, -1.04, 0], [0.58, 0, -3.01]]}, {"site": "O3", "mean": -1.67, "tensor": [[-2.22, -0.74, -0.46], [-0.71, -1.5, -0.26], [-0.47, -0.28, -1.3]]}]}, "measured": ["Measured on SiO2 (amorphous): electronic permittivity 2.13.", "Measured on SiO2 (amorphous): electronic permittivity 2.15 (high-frequency dielectric constant).", "Measured on SiO2 (α-quartz, P3121): electronic permittivity 2.4.", "Measured on SiO2 (amorphous): refractive index 1.46 (infrared).", "Measured on SiO2 (amorphous, fused quartz): refractive index 1.47 (approximate).", "Measured on SiO2 (amorphous, fused quartz): refractive index 1.46 (visible).", "Measured: size of the birefringence 0.003 (α-tridymite, at 589 nm)."], "structure": {"cell": {"a": 4.932, "b": 8.827, "c": 8.202}, "sites": [["Si", "8c", 0.0914, 0.1639, 0.0628], ["O", "4a", 0.1912, 0, 0], ["O", "4b", 0, 0.1544, 0.25], ["O", "8c", 0.1593, 0.2187, 0.549]], "relaxed_in": "r²SCAN", "starting_structure": "a calculated one from the Materials Project"}, "ground_state": {"method": "r²SCAN", "program": "dft", "energy_above_hull_meV_per_atom": 9, "magnetic_order": "none"}, "notes_on_the_results": {"notes": ["The remaining notes are on the crystal's structure and ground state.", "The crystal's relaxation moved far from the starting structure.", "The crystal lies 9 meV per atom above another structure of this formula, a measured one (COD 9005017) in space group P3_221."]}, "run_times": {"this_property": ["HSE06 single point (12 atoms, 18 k-points): 7 s on 16 vCPUs (AMD EPYC).", "HSE06 DFPT permittivity and Born charges with their ground state (12 atoms, 18 k-points, further k-points of its own for the field's response): 23 s on 16 vCPUs (AMD EPYC).", "Together these used 8.0 vCPU-minutes."]}}